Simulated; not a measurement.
{"material": "I4₁md NbAs(103) on R-3m Sb(0001)", "family": "joints between two conductors", "design": {"substrate": "Sb", "film": "NbAs", "fit": 1}, "method": "One abrupt interface between two stoichiometric slabs in vacuum, at 0 K, with the film strained to the substrate. Indices are on the axes of each space group's standard setting. Each crystal was relaxed beforehand in r²SCAN+rVV10 in VASP. The learned potential PET-MAD ranked its faces and endings, and with D3 chose the arrangement, and but for magnetic metals and some other magnets set the film's thinning and inner displacements and each slab's far face, which DFT holds as they are. r²SCAN+rVV10 in our DFT code (PAW, 480 eV, dipole correction) relaxed up to 6 Å on each side of the interface, and the same atoms of each slab alone, for up to three pairs of endings. The values are those of the pair with the highest work of separation less the cost of its two cuts, which is the potential's less what the bare slabs gain in DFT.", "check_against_measurements": {"summary": "The works were compared with published values for 30 pairs. The 6 pairs of solid elements, whose values rest on estimated surface energies, were 0.27 J/m² off (root mean square), but the 24 of a metal on a carbide, nitride or boride, mostly measured as liquid drops and then raised by 28% (the median by which the solid metals' calculated surface energies exceed their liquids' measured surface tensions), were 1.3 J/m² too high on average, and their differences hardly beat predicting none (1.15 against 1.26 J/m²). The work functions of 41 faces, nearly all of elements, were 0.31 eV off, and 0.11 eV too low on average. Works between other compounds, and the distance, are unchecked. About a fifth of the library was added after this comparison: most of its magnets, ordered alloys and semimetals, every crystal of over 24 atoms, and those with Pr, Nd or a noble gas.", "properties": {"work of separation": {"bar": "missed, with an error in a change of 1.18 J/m², against a bar of 0.45 and 1.44 for predicting no change", "least_change_taken_as_resolved": "1.45 J/m²"}, "contact potential": {"bar": "missed, with an error in a change of 0.41 eV, against a bar of 0.30 and 0.82 for predicting no change", "least_change_taken_as_resolved": "0.45 eV"}}}, "warnings": ["Nothing tests how far the two crystals would react in time, or whether this interface could be grown. Other faces, endings or oxygen contents can give very different values."], "caution": "Some of these results are doubtful; see the notes after them.", "substrate": {"formula": "Sb", "space_group": "R-3m", "lattice_lengths_A": [4.33, 4.33, 11.337], "face": "(0001)", "cells_in_the_ending": 1, "outer_planes_before_relaxing": "Sb, Sb at 1.5 Å", "bare_work_function_eV": 4.25}, "film": {"formula": "NbAs", "space_group": "I4_1md", "lattice_lengths_A": [3.454, 3.454, 11.718], "face": "(103)", "cells_in_the_ending": 1, "outer_planes_before_relaxing": "As, NbAs at 0.7 Å, Nb at 1.3 Å, As at 2.6 Å", "on_the_relaxed_bare_face": "each element's outermost atom lies at a depth of 0.0 Å for As and 0.9 Å for Nb", "note": "The lattice lengths are the unstrained crystal's, and the bare levels the strained film's.", "bare_work_function_eV": 4.91}, "fit": "5 cells of NbAs(103) on 8 of Sb(0001), with [35-1] along [41-50], in 129.9 Å² and 164 atoms; the film is strained by +0.3% and −4.1% in the plane and +1.2% along its normal", "values": {"work_of_separation_J_per_m2": 0.72, "shortest_distance_across_A": 2.77, "contact_potential_eV": 0.66}, "standard_errors": {}, "definitions": {"work_of_separation_J_per_m2": "The energy to part the interface into two relaxed slabs, with the film still strained.", "shortest_distance_across_A": "The shortest distance between an atom of the substrate and one of the film.", "contact_potential_eV": "The film's work function less the substrate's, on the bare faces that join."}, "search": ["the learned potential PET-MAD, with D3's dispersion, relaxed 32 placings, and has a work of separation of 1.00 J/m² for this one", "Sb ends, before relaxing and in one cell of its face, in Sb, Sb at 1.5 Å", "NbAs ends, before relaxing and in one cell of its face, in As, NbAs at 0.7 Å, Nb at 1.3 Å, As at 2.6 Å"], "other_endings": [], "bonding": "shortest distance across 2.77 Å (As–Sb, the film's atom first); contacts within 1.17 times their covalent radii and 0.7 Å of both atoms' shortest: As–Sb 3.1 per nm² at 2.77–2.91 Å, Nb–Sb 5.4 per nm² at 2.90–3.38 Å", "structure": {"cell_A": [[-2.165, 11.249, 0.0], [-10.824, -3.75, 0.0], [0.0, 0.0, 40.32]], "symbols": "Sb Sb Sb Sb Sb Sb Sb Sb Sb Sb Sb Sb Sb Sb Sb Sb Sb Sb Sb Sb Sb Sb Sb Sb Sb Sb Sb Sb Sb Sb Sb Sb Sb Sb Sb Sb Sb Sb Sb Sb Sb Sb Sb Sb Sb Sb Sb Sb Sb Sb Sb Sb Sb Sb Sb Sb Sb Sb Sb Sb Sb Sb Sb Sb Nb Nb As As Nb Nb As As Nb Nb As As Nb Nb As As Nb Nb As As Nb Nb As As Nb Nb As As Nb Nb As As Nb Nb As As Nb Nb As As Nb Nb As As Nb Nb As As Nb Nb As As Nb Nb As As Nb Nb As As Nb Nb As As Nb Nb As As Nb Nb As As Nb Nb As As Nb Nb As As Nb Nb As As Nb Nb As As Nb Nb As As Nb Nb As As Nb Nb As As", "substrate_atoms": 64, "positions_from_the_learned_potential_A": [[-8.66, 0.01, 6.91], [-6.49, 1.25, 8.42], [-8.65, 2.5, 10.74], [-6.49, 3.75, 12.23], [-6.49, 1.25, 14.49], [-8.65, 2.49, 16.01], [-8.63, 0.04, 18.31], [-6.35, 1.16, 20.03], [-10.82, 3.75, 6.91], [-8.66, 5.0, 8.42], [-10.82, 6.25, 10.74], [-8.66, 7.5, 12.23], [-8.66, 5.0, 14.49], [-10.81, 6.24, 15.99], [-10.89, 3.8, 18.18], [-8.73, 4.93, 19.79], [-4.33, 0.01, 6.91], [-2.16, 1.25, 8.42], [-4.32, 2.5, 10.74], [-2.16, 3.75, 12.23], [-2.16, 1.25, 14.49], [-4.32, 2.49, 16.0], [-4.34, -0.0, 18.24], [-2.14, 1.33, 19.62], [-6.49, 3.75, 6.91], [-4.33, 5.0, 8.42], [-6.49, 6.25, 10.74], [-4.33, 7.5, 12.23], [-4.33, 5.0, 14.49], [-6.49, 6.19, 16.01], [-6.51, 3.7, 18.33], [-4.28, 5.07, 19.73], [-8.66, 7.5, 6.91], [-6.49, 8.75, 8.42], [-6.49, -1.25, 10.74], [-4.33, -0.0, 12.23], [-6.49, 8.75, 14.49], [-6.49, -1.26, 16.0], [-8.77, 7.39, 18.2], [-6.55, 8.67, 19.63], [-10.82, -3.74, 6.91], [-8.66, -2.49, 8.42], [-10.82, -1.25, 10.74], [-8.66, -0.0, 12.23], [-8.66, -2.5, 14.49], [-10.78, -1.23, 16.01], [-0.04, 0.04, 18.08], [-8.71, -2.57, 19.72], [-2.16, 3.75, 6.91], [-10.82, 1.25, 8.42], [-2.16, 6.25, 10.74], [-10.82, 3.75, 12.23], [-10.82, 1.25, 14.49], [-2.16, 6.23, 15.99], [-2.12, 3.9, 18.19], [-10.8, 1.34, 19.78], [-4.33, 7.5, 6.91], [-2.16, 8.75, 8.42], [-4.32, 10.0, 10.74], [-2.16, 11.25, 12.23], [-2.16, 8.75, 14.49], [-4.32, 9.99, 15.98], [-4.39, 7.52, 18.08], [-2.24, 8.79, 19.6], [-6.78, 5.42, 33.13], [-11.31, 6.04, 32.72], [-9.26, 4.86, 33.41], [-6.31, 3.15, 32.15], [-8.53, 6.43, 31.2], [-5.86, 4.89, 30.25], [-10.97, 5.83, 30.26], [-8.32, 4.31, 29.61], [-10.51, 7.57, 28.36], [-7.79, 6.0, 27.66], [-5.57, 4.72, 27.68], [-10.21, 5.4, 26.96], [-6.81, 3.43, 25.75], [-9.71, 7.12, 25.03], [-7.51, 5.83, 25.08], [-4.78, 4.25, 24.38], [-8.77, 4.58, 23.13], [-6.01, 2.94, 22.49], [-9.4, 6.98, 22.43], [-6.65, 5.37, 21.84], [-5.05, 8.42, 33.13], [-7.41, -2.21, 32.72], [-7.53, 7.86, 33.41], [-4.57, 6.15, 32.15], [-6.8, 9.43, 31.2], [-4.13, 7.89, 30.25], [-7.07, -2.42, 30.26], [-6.59, 7.31, 29.61], [-6.61, -0.68, 28.36], [-6.06, 9.0, 27.66], [-3.84, 7.72, 27.68], [-8.48, 8.4, 26.96], [-5.08, 6.43, 25.76], [-5.81, -1.13, 25.03], [-5.77, 8.83, 25.1], [-3.05, 7.26, 24.37], [-7.01, 7.55, 23.19], [-4.26, 5.92, 22.5], [-5.51, -1.3, 22.4], [-4.89, 8.33, 21.87], [-1.15, 0.17, 33.13], [-5.68, 0.79, 32.72], [-3.64, -0.39, 33.41], [-2.84, 9.15, 32.15], [-2.9, 1.18, 31.2], [-2.4, 10.89, 30.25], [-5.34, 0.58, 30.26], [-4.86, 10.31, 29.61], [-4.88, 2.32, 28.36], [-2.16, 0.75, 27.66], [-2.11, 10.72, 27.68], [-4.58, 0.15, 26.96], [-3.34, 9.44, 25.76], [-4.08, 1.86, 25.03], [-1.87, 0.59, 25.1], [-12.14, 6.52, 24.36], [-3.1, -0.7, 23.2], [-2.51, 8.96, 22.47], [-3.79, 1.69, 22.4], [-0.99, 0.08, 21.86], [-8.51, 2.42, 33.13], [-2.22, 6.79, 32.72], [-11.0, 1.86, 33.41], [-8.04, 0.15, 32.15], [-10.26, 3.43, 31.2], [-7.59, 1.89, 30.25], [-1.87, 6.58, 30.26], [-10.05, 1.31, 29.61], [-12.24, 4.57, 28.36], [-9.52, 3.0, 27.66], [-7.3, 1.72, 27.68], [-11.94, 2.4, 26.96], [-8.54, 0.45, 25.75], [-11.44, 4.12, 25.02], [-9.24, 2.84, 25.07], [-6.51, 1.26, 24.37], [-10.5, 1.57, 23.14], [-7.71, -0.0, 22.49], [-11.17, 3.95, 22.43], [-8.44, 2.38, 21.79], [-10.25, -0.58, 33.13], [-3.95, 3.79, 32.72], [-1.9, 2.61, 33.41], [-9.77, -2.85, 32.15], [-1.17, 4.18, 31.2], [-9.32, -1.11, 30.25], [-3.61, 3.58, 30.26], [-0.96, 2.06, 29.61], [-3.15, 5.32, 28.36], [-11.25, 0.0, 27.66], [-9.04, -1.28, 27.68], [-2.85, 3.15, 26.96], [-10.27, -2.56, 25.76], [-2.35, 4.86, 25.03], [-10.96, -0.15, 25.09], [-8.23, -1.73, 24.37], [-1.38, 2.31, 23.19], [-9.41, -3.01, 22.49], [-2.08, 4.66, 22.43], [-10.13, -0.66, 21.84]], "relaxed_positions_A": [[-8.66, 0.01, 6.91], [-6.49, 1.25, 8.42], [-8.65, 2.5, 10.74], [-6.49, 3.75, 12.23], [-6.49, 1.25, 14.49], [-8.65, 2.5, 16.0], [-8.59, 0.02, 18.41], [-6.32, 1.14, 20.03], [-10.82, 3.75, 6.91], [-8.66, 5.0, 8.42], [-10.82, 6.25, 10.74], [-8.66, 7.5, 12.23], [-8.66, 5.0, 14.49], [-10.82, 6.24, 16.03], [-10.9, 3.8, 18.2], [-8.73, 4.91, 19.85], [-4.33, 0.01, 6.91], [-2.16, 1.25, 8.42], [-4.32, 2.5, 10.74], [-2.16, 3.75, 12.23], [-2.16, 1.25, 14.49], [-4.33, 2.5, 16.03], [-4.28, -0.03, 18.28], [-2.12, 1.3, 19.7], [-6.49, 3.75, 6.91], [-4.33, 5.0, 8.42], [-6.49, 6.25, 10.74], [-4.33, 7.5, 12.23], [-4.33, 5.0, 14.49], [-6.49, 6.22, 16.0], [-6.48, 3.67, 18.43], [-4.24, 5.08, 19.76], [-8.66, 7.5, 6.91], [-6.49, 8.75, 8.42], [-6.49, -1.25, 10.74], [-4.33, 0.0, 12.23], [-6.49, 8.75, 14.49], [-6.49, -1.25, 16.03], [-8.74, 7.36, 18.25], [-6.51, 8.68, 19.7], [-10.82, -3.74, 6.91], [-8.66, -2.49, 8.42], [-10.82, -1.25, 10.74], [-8.66, 0.0, 12.23], [-8.66, -2.5, 14.49], [-10.79, -1.24, 16.0], [-0.04, 0.05, 18.08], [-8.69, -2.61, 19.75], [-2.16, 3.75, 6.91], [-10.82, 1.25, 8.42], [-2.16, 6.25, 10.74], [-10.82, 3.75, 12.23], [-10.82, 1.25, 14.49], [-2.16, 6.25, 16.03], [-2.08, 3.89, 18.25], [-10.78, 1.35, 19.84], [-4.33, 7.5, 6.91], [-2.16, 8.75, 8.42], [-4.32, 10.0, 10.74], [-2.16, 11.25, 12.23], [-2.16, 8.75, 14.49], [-4.31, 9.99, 15.99], [-4.39, 7.51, 18.08], [-2.24, 8.8, 19.61], [-6.82, 5.45, 33.2], [-11.35, 6.07, 32.78], [-9.31, 4.88, 33.47], [-6.35, 3.18, 32.22], [-8.57, 6.46, 31.27], [-5.9, 4.92, 30.32], [-11.01, 5.86, 30.33], [-8.36, 4.34, 29.68], [-10.55, 7.6, 28.42], [-7.83, 6.03, 27.73], [-5.61, 4.75, 27.75], [-10.25, 5.43, 27.03], [-6.83, 3.45, 25.81], [-9.73, 7.14, 25.09], [-7.54, 5.84, 25.14], [-4.8, 4.25, 24.43], [-8.77, 4.56, 23.2], [-6.0, 2.94, 22.52], [-9.41, 6.97, 22.47], [-6.67, 5.33, 21.86], [-5.09, 8.45, 33.2], [-7.45, -2.18, 32.78], [-7.57, 7.88, 33.47], [-4.62, 6.18, 32.22], [-6.84, 9.46, 31.27], [-4.17, 7.92, 30.32], [-7.11, -2.39, 30.33], [-6.63, 7.34, 29.68], [-6.66, -0.65, 28.42], [-6.1, 9.03, 27.73], [-3.88, 7.75, 27.75], [-8.52, 8.43, 27.03], [-5.1, 6.45, 25.81], [-5.82, -1.12, 25.07], [-5.79, 8.85, 25.14], [-3.07, 7.27, 24.42], [-7.02, 7.52, 23.25], [-4.28, 5.92, 22.53], [-5.52, -1.35, 22.41], [-4.89, 8.31, 21.91], [-1.19, 0.2, 33.2], [-5.72, 0.82, 32.78], [-3.68, -0.37, 33.47], [-2.88, 9.18, 32.22], [-2.94, 1.21, 31.27], [-2.44, 10.92, 30.32], [-5.38, 0.61, 30.33], [-4.9, 10.34, 29.68], [-4.92, 2.35, 28.42], [-2.2, 0.78, 27.73], [-2.15, 10.75, 27.75], [-4.62, 0.18, 27.03], [-3.36, 9.45, 25.81], [-4.1, 1.87, 25.07], [-1.89, 0.6, 25.14], [-12.15, 6.53, 24.41], [-3.12, -0.69, 23.23], [-2.53, 8.97, 22.51], [-3.75, 1.72, 22.4], [-0.97, 0.09, 21.91], [-8.56, 2.45, 33.2], [-2.26, 6.82, 32.78], [-11.04, 1.88, 33.47], [-8.08, 0.18, 32.22], [-10.31, 3.46, 31.27], [-7.63, 1.92, 30.32], [-1.92, 6.61, 30.33], [-10.1, 1.34, 29.68], [-12.28, 4.6, 28.42], [-9.56, 3.03, 27.73], [-7.35, 1.75, 27.75], [-11.98, 2.43, 27.03], [-8.56, 0.46, 25.81], [-11.47, 4.13, 25.09], [-9.26, 2.86, 25.13], [-6.53, 1.28, 24.42], [-10.49, 1.58, 23.21], [-7.7, -0.01, 22.52], [-11.17, 3.96, 22.48], [-8.44, 2.38, 21.79], [-10.29, -0.55, 33.2], [-3.99, 3.82, 32.78], [-1.94, 2.63, 33.47], [-9.81, -2.82, 32.22], [-1.21, 4.21, 31.27], [-9.37, -1.08, 30.32], [-3.65, 3.61, 30.33], [-1.0, 2.09, 29.68], [-3.19, 5.35, 28.42], [-11.29, 0.03, 27.73], [-9.08, -1.25, 27.75], [-2.89, 3.18, 27.03], [-10.29, -2.54, 25.81], [-2.38, 4.88, 25.09], [-10.98, -0.12, 25.14], [-8.24, -1.7, 24.43], [-1.35, 2.34, 23.25], [-9.42, -2.99, 22.53], [-2.07, 4.68, 22.47], [-10.1, -0.63, 21.86]], "largest_force_eV_per_A": 0.021}, "notes_on_the_results": {"warnings": ["Sb has few states at its Fermi level, which its faces, strain or doping can therefore move, and it's calculated without spin–orbit coupling."]}, "run_times": ["structure search with the learned potential PET-MAD and D3 (164 atoms): 196 s on 16 vCPUs (AMD EPYC).", "r²SCAN+rVV10 relaxation of a slab in our DFT code, 3 runs (64 to 164 atoms): 56 to 476 s each on 16 vCPUs (AMD EPYC).", "r²SCAN+rVV10 single point of a slab in our DFT code (164 atoms): 990 s on 60 vCPUs (Intel Xeon).", "r²SCAN+rVV10 single point of a slab in our DFT code, 2 runs (64 to 100 atoms): 204 to 253 s each on 16 vCPUs (Intel Xeon)."]}